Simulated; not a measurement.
{"formula": "NaBS2", "space_group": "R-3c", "property": "relaxed structure and formation energy", "method": {"name": "r²SCAN", "program": "dft", "known_error": "On compounds other than oxides and halides in our tests, it missed measured formation enthalpies by 0.06 eV per atom and volumes by 1.6% on average. Its competing phases and elements may have used one too. Put on one zero, their energies agreed within 0.13 meV per atom in nine of ten, but about one magnetic run in fifty ended in another state."}, "notes": ["A learned potential took the relaxation's first steps, and DFT finished it. No distortion of lower symmetry was looked for, except any that an order of spins or orbitals brings, so the crystal may be unstable against one.", "The hull is built from a list of measured and predicted phases of these elements, in the same method. Most of those were relaxed by a learned potential and then loosely by DFT, which in a few left the potential's cell as it was.", "A label such as S1 counts that element's sites, in the structure's order.", "The formation energy is relative to bcc Na, α-rhombohedral B and orthorhombic S₈.", "The gap in r²SCAN is typically 20 to 30% too narrow, by our tests."], "structure": {"cell": {"a": 15.09, "c": 7.475}, "sites": [["Na", "18e", 0.4624, 0, 0.25], ["B", "18e", 0.1182, 0, 0.25], ["S", "18e", 0.2354, 0, 0.25], ["S", "18e", 0.8764, 0, 0.25]], "relaxed_in": "r²SCAN", "before_relaxation": {"source": "a measured one from the Crystallography Open Database", "space_group": "R-3c", "cell": {"a": 15.118, "c": 7.512}, "sites": [["Na", "18e", 0.4611, 0, 0.25], ["B", "18e", 0.1177, 0, 0.25], ["S", "18e", 0.2347, 0, 0.25], ["S", "18e", 0.8767, 0, 0.25]]}}, "values": {"formation_energy_eV_per_atom": -0.91, "energy_above_hull_meV_per_atom": 3, "cohesive_energy_eV_per_atom": 4.2, "band_gap_eV": 2.84, "gap_is_direct": true, "least_direct_gap_eV": 2.84, "density_g_per_cm3": 1.99, "volume_Å3_per_atom": 20.47, "magnetic_order": "none", "dimensions_of_bonding": 3, "is_polar": false, "nearest_neighbours_Å": {"B–S": 1.77, "Na–S": 2.95}, "neighbours": {"Na": "7 S (6 at 2.95 to 3.05 and 1 at 3.43 Å) [2 more S at 4.00 Å]", "B": "3 S (1 at 1.77 and 2 at 1.83 Å)", "S1": "1 B at 1.77 Å and 5 Na (2 at 2.95, 2 at 3.05 and 1 at 3.43 Å)", "S2": "2 B at 1.83 Å (116° apart) and 2 Na at 3.03 Å"}, "shortest_distances_of_other_pairs_Å": {"Na–B": 3.4, "Na–Na": 3.91}, "lowest_mixture_of_other_formulas": [{"formula": "Na3B5S9", "space_group": "I4_1/acd", "share_of_atoms": 0.708, "formation_energy_eV_per_atom": -0.824, "structure_is_from": "the Materials Project"}, {"formula": "Na3BS3", "space_group": "C2/c", "share_of_atoms": 0.292, "formation_energy_eV_per_atom": -1.13, "structure_is_from": "the Materials Project"}], "energy_above_that_mixture_meV_per_atom": 3}, "measured": ["Measured at an unlisted temperature: a = 15.118 Å and c = 7.512 Å (Püttmann et al., Phosphorus, sulfur, and silicon and the related elements, 1992; COD 1510938). The relaxed volume is 0.9% smaller. In the measured cell, the relaxed fractional coordinates put every atom within 0.02 Å of its measured place.", "Measured: volume 20.65 Å³/atom (diffraction)."], "notes_on_the_results": {"notes": ["Through its 7 S, Na shares faces with 2 Na, edges with 6 Na and 2 B, and corners with 4 Na and 5 B. Through its 3 S, B shares edges with 2 Na, and corners with 5 Na and 2 B (B–S–B 116°).", "Learned potentials relaxed some other structures of this formula and put them higher, and DFT didn't calculate them. The nearest is in space group Immm, and is estimated to lie about 205 meV per atom higher.", "The relaxed crystal is itself among the listed phases, one from the Materials Project, and the Materials Project or the COD lists a sample in its space group.", "No moments survive from a start with parallel spins.", "The band gap is direct, at Γ. The conduction bands are as low at a point near k = (0.35, 0, 0.16), to within 0.01 eV. Here k is in the reciprocal axes of the conventional cell."]}, "run_times": {"relaxation_and_ground_state": ["r²SCAN single point, 2 runs (24 atoms): 10 s (80 k-points) and 11 s (3×3×3 k-mesh, spin-polarised) on 4 vCPUs (AMD EPYC).", "r²SCAN relaxation (24 atoms, 3×3×3 k-mesh, 4 steps): 10 s on 16 vCPUs (AMD EPYC).", "r²SCAN single point with band energies, 3 runs (24 atoms, 3×3×3 k-mesh): from 5 s (bands at 24 k-points) to 7 s (bands at 23 k-points) on 16 vCPUs (AMD EPYC), summing to 18 s.", "Together these used 8.9 vCPU-minutes."]}}